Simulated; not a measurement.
{"formula": "Cu3Se2S", "space_group": "Cmcm", "property": "band gap", "method": {"name": "HSE06, without phonons or spin–orbit coupling", "program": "dft", "known_error": "In our tests HSE06 closed several narrow gaps, of up to 0.3 eV, and an optical one of 0.75 eV. A zero can also be false where the real crystal has a lower symmetry."}, "notes": ["The calculation keeps the crystal's symmetry, so it could miss a gap that needs orbitals or charges to order, or atoms to pair."], "values": {"band_gap_eV": 0.0}, "structure": {"cell": {"a": 3.835, "b": 6.832, "c": 16.954}, "sites": [["Cu", "4c", 0, 0.0954, 0.25], ["Cu", "8f", 0, 0.1558, 0.6176], ["Se", "8f", 0, 0.488, 0.5703], ["S", "4c", 0, 0.7691, 0.25]], "relaxed_in": "r²SCAN", "starting_structure": "a calculated one from the Open Quantum Materials Database"}, "ground_state": {"method": "r²SCAN", "program": "dft", "energy_above_hull_meV_per_atom": 0, "band_gap_eV": 0.0, "magnetic_order": "none"}, "run_times": {"this_property": ["HSE06 single point with band energies (12 atoms, 96 k-points, bands at 4 k-points): 2.9 min on 16 vCPUs (AMD EPYC).", "HSE06 single point (12 atoms, 96 k-points): 1.7 min on 16 vCPUs (AMD EPYC).", "Together these used 73 vCPU-minutes."]}}